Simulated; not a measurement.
{"material": "amorphous Ti₀.₉Sc₀.₁O₁.₉₅ on Ge", "family": "amorphous insulators on silicon, germanium and other cubic channels", "design": {"channel": "Ge", "host": "Ti", "guest": "Sc", "share": 0.1, "nitrogen": 0}, "what": "one cell of amorphous Ti₀.₉Sc₀.₁O₁.₉₅", "formula": "Sc4Ti32O70", "method": "Quenched from the melt with the learned potential PET-MAD, which also gave the vibrations, and relaxed with its cell in r²SCAN (our DFT code). The gap with vibrations is from one snapshot, so its difference from the gap at rest is noisy. A gap is at Γ. It passes over one filled level for every 20 anions, and up to as many empty ones that are spread over fewer than ten atoms. The number of empty levels that are passed over is 1 in r²SCAN, 1 in HSE06, and in dielectric-dependent PBE0 1 at rest and 4 in the snapshot. So those four gaps may not all end on the same level. With 1 empty level passed over in each, and the same filled ones, the gaps would be 3.37, 4.57, 5.10 and 4.59 eV. Our DFT code is version 0.2.0, and VASP is version 6.6.1, in our patched build r10. PET-MAD gives forces in two ways, as the gradient of its energy and by a quicker direct prediction, which needn't agree with it. This cell was quenched with the gradient, and the glasses in the method's own check against measurements with the direct forces. The optical permittivity is from r²SCAN in VASP.", "check_against_measurements": {"summary": "This method failed its check, against internal photoemission from one group on 12 channels and photoemission from seven groups on silicon. Between channels, a change in the insulator's conduction edge over the channel's valence edge was 0.68 eV off (root mean square), where 0.5 was allowed and predicting no change gives 0.70. A change of insulator was 0.69 eV off for electrons, against 0.64, and 0.87 for holes, against 0.92. Without silica, both were about twice as far off as predicting no change. Against internal photoemission, the conduction edges of insulators other than silica lay 0.5 eV too low on silicon, on average, and 0.5 eV too high on germanium. Barriers for holes were 0.7 eV too high on average, and Al₂O₃'s and HfO₂'s on silicon 0.9 to 2.3 eV too high. Nine of the alloy channels weren't compared, SiGe among them. The channel's gap, which the barrier for electrons subtracts, is unchecked, as are the density, the permittivity and the bonds.", "properties": {}}, "caveats": ["By our own rule, a cell is partly crystallised if its cations' strongest Bragg peak is over half a perfect crystal's. Glassy ones have 0.15 to 0.4 of it, and some lie between.", "The hybrid's gaps of these glasses can miss those of real films by about 2 eV either way. Silica's is 9.9 eV against a measured 8.9 (Afanas'ev and Stesmans, 2000)."], "quench_ps": 14.1, "partly_crystallised": false, "density_g_cm3": 3.372, "optical_permittivity_zz": 4.439, "gap_ev": {"r2scan": 3.372, "hse06": 4.574, "dielectric_dependent_pbe0": 5.103, "dielectric_dependent_pbe0_with_vibrations": 4.923}, "cations": {"Sc": {"anions_around": 6.0, "median_bond_angstrom": 2.087}, "Ti": {"anions_around": 5.438, "median_bond_angstrom": 1.93}}, "largest_force_left_ev_angstrom": 0.512, "structure_from_learned_potential": {"lattice_angstrom": [[11.279, 0.0, 0.0], [0.0, 11.279, 0.0], [0.0, 0.0, 11.279]], "sites_fractional": [["Ti", 0.1488, 0.5728, 0.5774], ["Ti", 0.5994, 0.2558, 0.6269], ["Sc", 0.9119, 0.1412, 0.0067], ["O", 0.7143, 0.3231, 0.5236], ["O", 0.5012, 0.3991, 0.5116], ["Ti", 0.1472, 0.9764, 0.4321], ["O", 0.9104, 0.2611, 0.8836], ["Ti", 0.1437, 0.792, 0.1931], ["O", 0.1107, 0.4025, 0.9079], ["O", 0.8107, 0.2371, 0.134], ["O", 0.8991, 0.0289, 0.71], ["O", 0.8327, 0.6966, 0.6602], ["O", 0.4503, 0.7246, 0.0295], ["Ti", 0.7157, 0.6065, 0.274], ["O", 0.1082, 0.2204, 0.7192], ["O", 0.212, 0.4372, 0.6853], ["O", 0.4856, 0.8342, 0.6224], ["O", 0.4286, 0.5524, 0.7177], ["O", 0.9289, 0.8492, 0.5376], ["Ti", 0.3704, 0.4429, 0.6152], ["O", 0.9264, 0.8078, 0.8183], ["Ti", 0.9197, 0.6605, 0.097], ["O", 0.0278, 0.557, 0.7169], ["O", 0.1125, 0.6296, 0.1813], ["O", 0.6973, 0.902, 0.6017], ["Ti", 0.9133, 0.6309, 0.7997], ["Ti", 0.4986, 0.696, 0.7317], ["Ti", 0.076, 0.3776, 0.7508], ["O", 0.8053, 0.5135, 0.8404], ["Sc", 0.0386, 0.5144, 0.3195], ["Ti", 0.395, 0.8825, 0.3294], ["O", 0.4384, 0.0223, 0.2575], ["O", 0.4318, 0.4906, 0.2409], ["O", 0.2867, 0.2036, 0.1506], ["O", 0.6331, 0.8953, 0.0486], ["O", 0.5991, 0.642, 0.5918], ["Ti", 0.6189, 0.7423, 0.0336], ["O", 0.0609, 0.2203, 0.0747], ["O", 0.2503, 0.6353, 0.9818], ["Ti", 0.8873, 0.6916, 0.5031], ["Ti", 0.5358, 0.9871, 0.6824], ["O", 0.2954, 0.9177, 0.4543], ["O", 0.9026, 0.3843, 0.3319], ["O", 0.6069, 0.6675, 0.8547], ["Ti", 0.8592, 0.3858, 0.1782], ["Ti", 0.1339, 0.5367, 0.0196], ["O", 0.3729, 0.7718, 0.7998], ["Ti", 0.9106, 0.3541, 0.5057], ["O", 0.36, 0.0192, 0.6912], ["O", 0.5127, 0.1525, 0.0507], ["Ti", 0.364, 0.1614, 0.7746], ["O", 0.6144, 0.6898, 0.1899], ["O", 0.5746, 0.2789, 0.2205], ["O", 0.8235, 0.5206, 0.5173], ["O", 0.685, 0.3493, 0.9391], ["Ti", 0.1929, 0.2789, 0.0173], ["Ti", 0.659, 0.2404, 0.057], ["O", 0.0365, 0.6386, 0.4568], ["O", 0.5272, 0.8182, 0.3878], ["O", 0.4121, 0.9495, 0.9635], ["O", 0.0094, 0.6382, 0.9466], ["O", 0.9954, 0.0004, 0.9515], ["O", 0.1173, 0.9931, 0.5943], ["Ti", 0.8015, 0.3307, 0.7987], ["O", 0.7287, 0.4729, 0.1705], ["Ti", 0.2276, 0.2512, 0.3006], ["Ti", 0.014, 0.1151, 0.6383], ["O", 0.3862, 0.2647, 0.3428], ["O", 0.6318, 0.4267, 0.7138], ["O", 0.9834, 0.8087, 0.1014], ["O", 0.3036, 0.7852, 0.2437], ["O", 0.5023, 0.4815, 0.9635], ["Ti", 0.6675, 0.4857, 0.541], ["O", 0.7143, 0.2139, 0.7294], ["Ti", 0.4432, 0.1685, 0.1987], ["Sc", 0.3913, 0.5532, 0.075], ["O", 0.1912, 0.8592, 0.0529], ["Ti", 0.6236, 0.4961, 0.8644], ["O", 0.4117, 0.2849, 0.6806], ["Ti", 0.6208, 0.7864, 0.5128], ["O", 0.7459, 0.7223, 0.4177], ["O", 0.1971, 0.7145, 0.6169], ["O", 0.1551, 0.3843, 0.2945], ["Ti", 0.5692, 0.0109, 0.9472], ["O", 0.5132, 0.1195, 0.8131], ["O", 0.2879, 0.5225, 0.5017], ["Ti", 0.0444, 0.8578, 0.9373], ["O", 0.2485, 0.4285, 0.0761], ["O", 0.9747, 0.4776, 0.111], ["O", 0.6125, 0.9261, 0.8145], ["O", 0.1779, 0.8662, 0.8384], ["O", 0.0883, 0.8813, 0.3171], ["O", 0.5649, 0.1077, 0.5757], ["O", 0.161, 0.1234, 0.3749], ["Sc", 0.2568, 0.8661, 0.6807], ["O", 0.6302, 0.5086, 0.3771], ["O", 0.8817, 0.6312, 0.2609], ["Ti", 0.5059, 0.3937, 0.3299], ["O", 0.9521, 0.1922, 0.5139], ["O", 0.915, 0.3587, 0.6799], ["O", 0.7793, 0.6812, 0.0286], ["Ti", 0.8513, 0.8784, 0.6742], ["O", 0.2748, 0.2009, 0.9019], ["O", 0.0496, 0.4255, 0.5026], ["Ti", 0.3251, 0.8174, 0.9545], ["O", 0.7164, 0.1099, 0.9814]]}, "structure_after_r2scan": {"lattice_angstrom": [[11.046, 0.211, -0.29], [0.211, 11.39, 0.017], [-0.29, 0.017, 11.095]], "sites_fractional": [["Ti", 0.1503, 0.5773, 0.5926], ["Ti", 0.6399, 0.2391, 0.6427], ["Sc", 0.9077, 0.1467, 0.043], ["O", 0.7267, 0.3087, 0.5241], ["O", 0.4904, 0.3929, 0.5075], ["Ti", 0.1564, 0.9927, 0.4011], ["O", 0.8768, 0.3061, 0.9723], ["Ti", 0.1516, 0.7966, 0.1705], ["O", 0.1127, 0.3721, 0.9069], ["O", 0.7995, 0.2287, 0.1724], ["O", 0.9077, 0.0223, 0.7078], ["O", 0.7756, 0.7139, 0.6838], ["O", 0.4412, 0.7689, 0.0158], ["Ti", 0.7195, 0.5944, 0.272], ["O", 0.1212, 0.2005, 0.708], ["O", 0.2148, 0.469, 0.7193], ["O", 0.4995, 0.8278, 0.622], ["O", 0.4474, 0.5305, 0.7546], ["O", 0.9226, 0.8254, 0.571], ["Ti", 0.3705, 0.4319, 0.6347], ["O", 0.9239, 0.8134, 0.8304], ["Ti", 0.9294, 0.6667, 0.0844], ["O", 0.9852, 0.607, 0.6988], ["O", 0.1134, 0.6439, 0.186], ["O", 0.6936, 0.9086, 0.5679], ["Ti", 0.879, 0.6455, 0.8143], ["Ti", 0.4835, 0.6913, 0.7203], ["Ti", 0.0902, 0.3568, 0.7284], ["O", 0.7681, 0.5164, 0.8444], ["Sc", 0.0409, 0.5347, 0.3098], ["Ti", 0.4051, 0.8736, 0.3214], ["O", 0.4555, 0.0094, 0.2594], ["O", 0.4097, 0.5055, 0.2565], ["O", 0.2858, 0.1539, 0.1297], ["O", 0.639, 0.8896, 0.0201], ["O", 0.5749, 0.6201, 0.5848], ["Ti", 0.6182, 0.736, 0.0141], ["O", 0.0575, 0.2218, 0.1267], ["O", 0.2597, 0.5834, 0.0094], ["Ti", 0.8908, 0.6732, 0.5509], ["Ti", 0.5525, 0.9898, 0.6593], ["O", 0.3036, 0.9155, 0.4427], ["O", 0.9059, 0.4029, 0.3449], ["O", 0.5954, 0.6877, 0.8411], ["Ti", 0.8742, 0.3739, 0.1789], ["Ti", 0.1315, 0.4976, 0.0193], ["O", 0.3572, 0.7749, 0.7829], ["Ti", 0.9011, 0.3581, 0.5103], ["O", 0.3717, 0.0185, 0.6689], ["O", 0.526, 0.1426, 0.0516], ["Ti", 0.3705, 0.1448, 0.7741], ["O", 0.6124, 0.6804, 0.179], ["O", 0.5605, 0.2888, 0.2115], ["O", 0.8151, 0.5035, 0.5543], ["O", 0.6353, 0.3478, 0.9391], ["Ti", 0.1815, 0.2451, 0.0128], ["Ti", 0.6503, 0.2482, 0.0729], ["O", 0.0261, 0.6207, 0.4661], ["O", 0.534, 0.7946, 0.3835], ["O", 0.4283, 0.985, 0.9076], ["O", 0.0036, 0.6019, 0.9433], ["O", 0.0136, 0.0377, 0.9522], ["O", 0.1101, 0.9881, 0.5587], ["Ti", 0.7981, 0.344, 0.8313], ["O", 0.7438, 0.4661, 0.1605], ["Ti", 0.2014, 0.2688, 0.2603], ["Ti", 0.0141, 0.1045, 0.628], ["O", 0.37, 0.2643, 0.3139], ["O", 0.6285, 0.396, 0.7081], ["O", 0.9952, 0.8114, 0.0699], ["O", 0.3213, 0.7706, 0.2232], ["O", 0.5356, 0.5523, 0.0049], ["Ti", 0.6518, 0.4734, 0.5426], ["O", 0.7576, 0.2056, 0.7519], ["Ti", 0.4372, 0.1562, 0.1949], ["Sc", 0.4048, 0.6202, 0.1167], ["O", 0.2027, 0.8629, 0.0266], ["Ti", 0.5939, 0.5, 0.8685], ["O", 0.3662, 0.2785, 0.6799], ["Ti", 0.6303, 0.7678, 0.5177], ["O", 0.7535, 0.6899, 0.4312], ["O", 0.2032, 0.7193, 0.6063], ["O", 0.1485, 0.3925, 0.3305], ["Ti", 0.6061, 0.0237, 0.9277], ["O", 0.5388, 0.1311, 0.7865], ["O", 0.2835, 0.5152, 0.5176], ["Ti", 0.0542, 0.8937, 0.9176], ["O", 0.229, 0.3705, 0.1054], ["O", 0.994, 0.4753, 0.129], ["O", 0.669, 0.9477, 0.7877], ["O", 0.1758, 0.9115, 0.8093], ["O", 0.0973, 0.8983, 0.2824], ["O", 0.5769, 0.1097, 0.5607], ["O", 0.165, 0.1368, 0.354], ["Sc", 0.2548, 0.878, 0.648], ["O", 0.6342, 0.4876, 0.3691], ["O", 0.8765, 0.6406, 0.2414], ["Ti", 0.4869, 0.3914, 0.3305], ["O", 0.9401, 0.1952, 0.5148], ["O", 0.9234, 0.3552, 0.729], ["O", 0.7876, 0.6903, 0.9979], ["Ti", 0.8263, 0.8862, 0.6919], ["O", 0.2766, 0.1853, 0.8963], ["O", 0.053, 0.4061, 0.5638], ["Ti", 0.3352, 0.8637, 0.9213], ["O", 0.7316, 0.1127, 0.9882]]}, "run_times": ["r²SCAN and HSE06 on the channel's crystal in our DFT code (8 atoms): 44 s on 16 vCPUs (Intel Xeon).", "melt and quench of the insulator on the channel with PET-MAD, 10 runs (231 atoms): 574 to 2,072 s each on 16 vCPUs (AMD EPYC, Intel Xeon).", "r²SCAN relaxation of the stack in our DFT code, 10 runs (231 atoms): 263 to 1,031 s each on 16 vCPUs (AMD EPYC, Intel Xeon).", "melt, quench and vibrations of the glass with PET-MAD, on its energy's gradient, 6 runs (106 atoms): 3,785 to 3,989 s each on 4 vCPUs (AMD EPYC).", "r²SCAN relaxation of the glass in our DFT code, 6 runs (106 atoms): 157 to 917 s each on 16 vCPUs (AMD EPYC, Intel Xeon).", "levels of the glass in our DFT code, once with HSE06 and twice with dielectric-dependent PBE0, 6 runs (106 atoms): 268 to 999 s each on 16 vCPUs (AMD EPYC, Intel Xeon)."]}